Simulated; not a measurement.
{"formula": "LaNbSi3", "space_group": "P6_3/mmc", "property": "optical response and colour of a metal", "method": {"name": "r²SCAN", "program": "dft", "known_error": "In our tests on 21 metals, its reflectance near 633 nm missed the measured one by 4 percentage points in the median, but by 19 to 28 in copper, TiN and AuAl₂, and in an earlier test by 38 in VN."}, "notes": ["The spectrum is that of independent particles, without local fields or spin–orbit coupling. The free electrons' damping isn't calculated, but taken as 0.1 eV. The transitions between bands are smeared by 0.1 eV, and their lifetimes, which would smooth peaks and dips, are left out.", "A reflectance is a flat surface's at normal incidence, and the colour is that of its mirror reflection in daylight. They and ε are means over polarisations. The film is free-standing and has that mean ε, and the sunlight is AM1.5G. The sphere is far smaller than the wavelength, and a value for a range is a mean over photon energy.", "r²SCAN misplaces the f levels of La, so the transitions from or to them are unreliable.", "The lowest plasmon is taken as the first energy at which ε₁ rises through zero with an ε₂ under 2, or under 5 if that zero is sharp. The strongest peak of energy loss can lie far higher. Over 8 eV ε₁ often grazes zero, so the plasmon can be many eV wide, and another zero could have counted. Its energy hasn't been tested against measurement."], "structure": {"cell": {"a": 6.22, "c": 5.836}, "sites": [["La", "2c", "1/3", "2/3", 0.25], ["Nb", "2a", 0, 0, 0], ["Si", "6h", 0.7958, 0.5916, 0.25]], "relaxed_in": "r²SCAN", "starting_structure": "a calculated one from the Alexandria database"}, "values": {"unscreened_plasma_energy_of_free_electrons_eV": 3.12, "least_unscreened_plasma_energy_over_polarisations_eV": 2.94, "polarisation_of_plasmon_and_onset": "along c", "lowest_plasmon_eV": 16.12, "interband_onset_eV": null, "reflectance_percent": {"450 nm": 49, "550 nm": 49, "633 nm": 50, "650 nm": 50}, "permittivity_at_633_nm": {"ε1": 11, "ε2": 22}, "interband_ε2": {"0.5 eV": 28, "0.75 eV": 29, "1 eV": 14, "1.25 eV": 14, "1.5 eV": 20, "2 eV": 21, "3 eV": 23, "5 eV": 13}, "colour_CIELAB": {"L*": 76, "a*": 0, "b*": 0, "C*": 0}, "sunlight_absorbed_by_an_opaque_piece_percent": 50, "daylight_through_a_10_nm_film_percent": 21, "width_of_hyperbolic_range_eV": 0.0, "absorption_of_a_small_sphere_in_water_um2_per_um3": {"400 to 700 nm": 9.5, "700 to 1350 nm": 4.6}, "mean_interband_ε2_from_800_to_2500_nm": 20}, "ground_state": {"method": "r²SCAN", "program": "dft", "energy_above_hull_meV_per_atom": 7, "magnetic_order": "none"}, "notes_on_the_results": {"notes": ["The free electrons' plasma energy is 3.12 eV (2.9 across c and 3.5 along c). The plasmon is given for light polarised along c, where the crystal conducts best. That polarisation's ε₁ first rises through zero at 0.59 eV, but with an ε₂ of 39 that is too damped to count as a plasmon. The lowest zero that is sharp, or has little loss, is the plasmon at 16.12 eV.", "Up to 8 eV, the mean ε₂ of the transitions between bands has a local peak of 23 at 3.1 eV. For light polarised along c, the ε₂ of the transitions between bands is already over 1 at 0.3 eV, the lowest energy that is looked at, so no onset is given. A clear window, in which it stays under 1 just above the plasmon, is looked for only where the plasmon lies under 5 eV.", "Between 0.5 and 5 eV, a small sphere of it in water absorbs with its most prominent peak at 1.07 eV, where its cross-section for each volume is 6.1 μm² per μm³ and ε is −1.2 + 9.9i for the polarisation that absorbs most. By 5 eV that cross-section has risen further, to 41. The sphere's plasmon needs ε₁ near −3.5 and a small ε₂.", "From 0.70 eV to 1.08 eV, ε₁ is negative for one polarisation and positive for another, and that is the widest of several such stretches. But to count as hyperbolic it has to be larger in size than ε₂ in both, and no such range is 0.05 eV wide. Within that stretch it comes nearest at 0.98 eV, where ε is 7.9 + 16i across c and −7.7 + 15i along c."]}, "run_times": {"this_property": ["r²SCAN single point with independent-particle optics (10 atoms, 392 k-points, 91 empty bands): 28 min on 4 vCPUs (AMD EPYC)."]}}